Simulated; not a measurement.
{"subject": "Segregation of H as an interstitial to the (211) twin boundary of WSi2 (C11b)", "series": ["Guests as interstitials at the (211) twin boundary of WSi2 (C11b), in which the guest changes", "H as an interstitial at the grain boundaries of WSi2 (C11b), in which the boundary changes"], "method": "Plane-wave PAW r²SCAN, at a cutoff of 510 eV, with no spin–orbit coupling, zero-point energy or entropy. The periodic cell has 162 sites and one guest for every 0.85 nm² of the boundary, 8.4 Å from its images. Its size is fixed, and its second boundary, whose atoms are held, is 12.9 Å away. The learned potential PET-MAD proposed forms at the boundary from 66 starts. r²SCAN relaxed 7 of those forms, mostly the likeliest to be lowest. The perfect crystal, in a cell of 81 sites, was searched likewise. Throughout, the perfect crystal included, the guest is an added atom. It may prefer another sort of site, which isn't compared here. A guest beside a vacancy wasn't tried, and a large one may lie lower there. Relaxations ran to 0.015 eV/Å, looser than the program's default, on 4 k-points with a Gaussian smearing of 0.25 eV. Each energy is a single point on 27 k-points, at a smearing of 0.15 eV, with a search for lower electronic states, extrapolated to no smearing. In those the program solves a few k-points and interpolates to the rest, which isn't its default, and the search's trials take a coarser mesh. The other cells' meshes are about as dense. The other methods are such single points on r²SCAN's lowest structures, scaled to their own volume of WSi2: PBEsol (480 eV, lengths × 0.9988) and RPBE (480 eV, lengths × 1.011). Neighbours are an element's atoms up to 1.25 times as far as its nearest. A segregation energy is a form's energy less that of the guest's lowest form in the perfect crystal, so a negative one means that the boundary binds it. The perfect crystal's lowest form was also relaxed in r²SCAN in a cell of 432 sites. That changes its lowest energy by -0.05 eV in r²SCAN, -0.03 eV in PBEsol and -0.03 eV in RPBE, and the segregation energies count from there. Whether the guest would dissolve or precipitate isn't tested.", "known_errors": "In our tests on 6 cases in conducting compounds, twice the area moved the lowest segregation energy by 0.03 eV on average (3% of the mean size, and at most 0.05 eV), and the change in the work of separation by 0.02 eV on average (2% of the mean size, and at most 0.03 eV). Harder searches on other potentials found a form over 0.05 eV lower, in the bulk or at the boundary, in 1 of 20 random cases, and on the faces in 1 of 20. The wider cells were of NiAl, RuAl and TiN, the searches were in those, ZrN and TaN, and neither had a silicide or an antisite. An added guest in a conducting compound has many forms. In MoSi2 and WSi2 a defect's energy can converge slowly with the cell's size. So a weak binding's sign may differ at a lower coverage. ", "lab_check": "Too few measurements could be compared to pass or fail our segregation energies in conducting compounds. Against the only one, a loosely measured free energy in NiAl, r²SCAN bound the guest too strongly, by 438% of the measured size.", "clean_boundary": {"method": "r²SCAN", "crystal": "C11b", "disorientation_deg": 42.16, "energy_J_m2": 1.596, "excess_volume_A": 0.22, "work_of_separation_J_m2": 3.33, "roomiest_hole_radius_A": 2.23, "roomiest_hole_radius_in_the_bulk_A": 1.74, "repeat_in_coincidence_cells": 1, "found_by": "A search of 1,173 trials on interatomic potentials, ranked by the learned PET-MAD, varied the grains' slide, the boundary's number of atoms and its repeat, at the crystal's composition. r²SCAN relaxed the lowest candidates, and this is the lowest of those that ended soundly, or the simplest that ties with it."}, "in_the_perfect_crystal": [{"form": "interstitial", "r²SCAN": {"nearest_site_of_the_clean_cell_A": 1.65, "guest_to_neighbours_A": {"Si": [1.8, 1.8], "W": [1.85, 1.85]}, "guest_Voronoi_volume_A3": 7.7, "largest_move_of_the_host_A": 0.15, "guest_Bader_charge_e": -0.64}}], "at_the_boundary": [{"form": "interstitial, 1.5 Å from the plane", "such_places_per_nm2": 7.02, "r²SCAN": {"nearest_site_of_the_clean_cell_A": 1.52, "guest_to_neighbours_A": {"W": [1.86, 1.98], "Si": [1.95, 2.32, 2.35]}, "guest_Voronoi_volume_A3": 9.6, "largest_move_of_the_host_A": 0.43, "guest_Bader_charge_e": -0.4, "segregation_energy_eV": -0.76}}, {"form": "interstitial, on the plane", "such_places_per_nm2": 3.51, "r²SCAN": {"nearest_site_of_the_clean_cell_A": 1.95, "guest_to_neighbours_A": {"W": [1.93, 1.93, 2.12], "Si": [2.38, 2.48, 2.48, 2.5, 2.5, 2.72, 2.84]}, "guest_Voronoi_volume_A3": 9.6, "largest_move_of_the_host_A": 0.06, "guest_Bader_charge_e": -0.32, "segregation_energy_eV": -0.76}}, {"form": "interstitial, 1.2 Å from the plane", "such_places_per_nm2": 7.02, "r²SCAN": {"nearest_site_of_the_clean_cell_A": 1.73, "guest_to_neighbours_A": {"W": [1.82, 1.89], "Si": [1.96, 2.27, 2.31, 2.35]}, "guest_Voronoi_volume_A3": 9.0, "largest_move_of_the_host_A": 0.25, "guest_Bader_charge_e": -0.39, "segregation_energy_eV": -0.53}}, {"form": "interstitial, on the plane", "such_places_per_nm2": 3.51, "r²SCAN": {"nearest_site_of_the_clean_cell_A": 1.89, "guest_to_neighbours_A": {"W": [1.93, 1.93], "Si": [1.99, 2.03, 2.03, 2.26]}, "guest_Voronoi_volume_A3": 8.7, "largest_move_of_the_host_A": 0.1, "guest_Bader_charge_e": -0.37, "segregation_energy_eV": -0.5}}, {"form": "interstitial, 1.0 Å from the plane", "such_places_per_nm2": 7.02, "r²SCAN": {"nearest_site_of_the_clean_cell_A": 1.54, "guest_to_neighbours_A": {"Si": [1.77, 1.9, 2.12], "W": [1.8]}, "guest_Voronoi_volume_A3": 9.1, "largest_move_of_the_host_A": 0.24, "guest_Bader_charge_e": -0.56, "segregation_energy_eV": -0.4}}], "lowest_form": {"segregation_energy_eV": {"r²SCAN": -0.76, "PBEsol": -0.79, "RPBE": -0.77}, "agreement": "The methods agree on the sign. In r²SCAN, PBEsol and RPBE the boundary binds the guest. They span 0.03 eV, or 4% of the largest."}, "cohesion": {"method": "The cell is parted at the weakest cut that was found for the clean boundary (others may be as weak) by 13 Å of vacuum, with a dipole correction, and relaxed. The change in the work of separation is the guest's energy on the faces less that in its lowest form at the boundary (Rice and Wang's measure), so a positive one strengthens it and a negative one embrittles it. This is ideal brittle parting, with no plasticity, and it matters only as far as the guest gathers there. r²SCAN relaxed 4 of the potential's forms on the faces.", "lab_check": "Too few measurements could be compared to pass or fail our changes to cohesion in conducting compounds. r²SCAN had the right sign for 0 of 2 guests that mechanical tests find to strengthen NiAl's boundaries, or for 2 of 2 with the guest left where the cut finds it. No other compound was checked.", "with_the_guest_in_its_lowest_form_on_or_just_under_either_face": {"form": "added, 1.0 Å beyond the outermost plane of a face that ends in Si", "r²SCAN": {"guest_to_neighbours_A": {"Si": [1.77], "W": [1.85]}, "largest_move_of_the_host_A": 0.08, "guest_Bader_charge_e": -0.55, "change_in_work_function_eV": 0.0, "segregation_energy_eV": -2.03}, "change_in_work_of_separation_eV_per_guest": {"r²SCAN": -1.27, "PBEsol": -1.09, "RPBE": -1.14}, "at_this_coverage": {"r²SCAN": {"J_m2": -0.24, "percent_of_the_clean_work": -7.1}}, "agreement": "The methods agree on the sign. In r²SCAN, PBEsol and RPBE it lowers the work of separation of the boundary. They span 0.18 eV, or 14% of the largest."}, "with_the_guest_left_where_that_cut_finds_it": {"form": "added, 1.1 Å beyond the outermost plane of a face that ends in Si", "r²SCAN": {"guest_to_neighbours_A": {"W": [1.75]}, "largest_move_of_the_host_A": 0.04, "guest_Bader_charge_e": -0.36, "change_in_work_function_eV": 0.3, "segregation_energy_eV": -1.9}, "change_in_work_of_separation_eV_per_guest": {"r²SCAN": -1.14, "PBEsol": -0.97, "RPBE": -1.06}, "at_this_coverage": {"r²SCAN": {"J_m2": -0.21, "percent_of_the_clean_work": -6.4}}, "agreement": "The methods agree on the sign. In r²SCAN, PBEsol and RPBE it lowers the work of this parting, which isn't the easiest. They span 0.17 eV, or 15% of the largest."}}, "structure": {"about": "The lowest form at the boundary, relaxed in r²SCAN, in Å, from the guest outwards. The boundary is normal to z.", "cell": [[9.336, 3.967, 0.0], [-2.873, 7.935, 0.0], [0.0, 0.0, 25.862]], "atoms": "H 0.00 0.00 0.00; W -1.66 0.83 -0.06; Si 0.25 -0.25 1.92; W 1.21 0.60 -1.45; Si -0.96 -0.81 -1.96; Si 0.53 2.27 0.31; Si -1.68 -1.76 0.32; Si 1.18 -1.97 -0.94; Si -0.96 1.74 -2.36; W 2.56 1.03 1.51; Si 2.40 -1.47 1.48; W 0.41 -2.94 1.53; Si 3.35 -0.53 -0.49; Si 0.46 2.25 2.69; Si -1.70 -1.75 2.70; W -1.72 0.84 3.10; W -0.94 -3.36 -1.46; Si -1.68 3.43 -0.48; Si -3.83 -0.53 -0.49; Si 1.23 3.18 -1.93; Si -2.65 2.50 1.51; Si 1.92 -1.07 -3.34; Si 3.33 2.02 -0.94; W -3.11 0.35 -2.84; W -0.24 0.08 -4.27; Si -3.86 2.01 -0.94; Si 1.91 1.48 -3.78; Si -3.12 -2.23 -2.36; Si -0.24 -2.50 -3.77; Si 1.15 -1.97 3.96; W 3.35 -3.13 -0.07; W 1.18 0.59 4.42; Si 2.31 3.78 1.53; Si 3.34 -0.54 3.50; Si -2.01 -4.17 1.52; W -3.84 -3.13 -0.07; W 4.07 0.35 -2.84; W -4.63 1.03 1.51; W 1.92 -3.62 -2.84; Si -0.97 -0.80 4.95; Si -1.71 3.44 3.51; Si 4.07 -2.22 -2.36; Si -4.80 -1.46 1.50; Si -3.86 -0.53 3.50; Si -3.11 2.90 -3.33; Si -0.24 2.65 -4.73; Si -2.39 -1.32 -4.74; W 3.32 -3.13 3.08; Si 3.30 2.01 3.95; W -0.97 -3.36 4.46; Si -0.98 1.74 5.37; Si 5.53 -1.74 0.30; Si -2.40 1.22 -5.19; W -3.86 -3.13 3.08; W 3.37 4.57 -1.46; Si -3.89 2.01 3.96; Si 1.20 3.17 4.92; Si -3.08 -4.76 -1.92; Si 4.08 2.90 -3.34; W 1.91 4.05 -4.27; W 2.63 -0.18 -5.66; W -2.40 -3.89 -4.26; Si 5.50 -1.74 2.71; Si 0.48 -1.58 -6.16; Si 2.63 -2.75 -5.20; Si -3.14 -2.23 5.37; Si -5.27 1.48 -3.77; W -3.13 0.35 5.85; Si 0.47 0.97 -6.59; Si 1.90 -1.07 6.34; Si 4.79 -1.32 -4.73; W 0.48 -4.15 -5.66; Si 4.05 -2.23 5.37; Si 2.64 2.39 -6.16; W 4.05 0.35 5.85; W 1.90 -3.62 5.85; Si 4.78 1.22 -5.20; Si 1.89 1.47 6.78; W 3.34 4.57 4.46; Si -0.26 -2.50 6.78; W -4.55 -0.18 -5.66; W -0.25 0.08 7.27; W -1.68 -0.45 -7.09; Si -1.68 -3.00 -6.59; Si -3.11 -4.76 4.93; Si -3.12 2.90 6.34; W 0.47 3.52 -7.09; Si -4.54 2.39 -6.16; Si -1.67 2.12 -7.57; Si 4.06 2.90 6.34; Si -0.25 2.65 7.74; Si -2.41 -1.32 7.74; Si 3.35 -1.84 -7.57; W 1.90 4.04 7.27; W 1.18 -0.70 -8.47; W -2.41 -3.89 7.27; Si -2.41 1.22 8.20; Si 2.62 4.93 -6.59; Si -3.83 -1.84 -7.57; Si 3.32 0.69 -8.01; Si -5.29 1.47 6.77; Si 1.17 -3.28 -8.00; Si -3.86 0.69 -8.00; W 5.50 -0.45 -7.09; Si 2.62 -2.75 8.20; W 2.62 -0.18 8.67; Si 4.78 -1.32 7.74; Si 1.23 1.85 -8.99; Si -0.93 -2.11 -8.98; Si 0.47 -1.58 9.17; Si -0.95 0.43 -9.44; Si 4.77 1.22 8.20; W 0.47 -4.15 8.67; Si 0.46 0.96 9.60; W 3.34 3.26 -8.47; W -0.97 -4.67 -8.47; W -4.56 -0.18 8.67; Si 2.63 2.39 9.17; Si -1.69 -3.00 9.60; W -1.69 -0.45 10.09; W -0.95 3.03 -9.86; W -3.10 -0.94 -9.86; Si 1.20 4.40 -9.44; Si -4.55 2.39 9.17; Si -3.11 -3.54 -9.44; Si 1.89 -2.33 -10.21; W 0.47 3.52 10.09; W 4.08 -0.94 -9.86; Si -3.14 1.64 -10.21; Si -1.68 2.12 10.58; Si -5.95 1.85 -8.98; Si 2.62 4.93 9.60; Si 4.05 1.64 -10.21; Si 3.35 -1.84 10.58; Si -3.83 -1.84 10.57; W -0.16 -1.13 -11.43; W 5.49 -0.45 10.09; Si 0.01 1.36 -11.43; Si 3.32 0.69 11.01; Si 1.16 -3.28 11.01; W 1.18 -0.71 11.48; Si 2.24 0.09 -11.43; Si -3.86 0.69 11.01; Si -2.14 -2.61 -11.43; W 1.99 2.83 -11.43; Si 0.09 -3.88 -11.43; Si 1.22 1.85 11.99; Si -0.93 -2.11 11.99; W 3.33 3.26 11.48; W -0.98 -4.67 11.48; Si -4.94 0.09 -11.43; Si -0.95 0.43 12.44; W -2.32 -5.10 -11.43; Si 2.17 5.33 -11.43; Si 1.89 -2.33 -12.64; Si -3.14 1.64 -12.64; W -0.95 3.03 12.86; Si 1.20 4.40 12.44; W -3.10 -0.94 12.86; Si -3.11 -3.54 12.44; Si 4.05 1.64 -12.64; Si -5.96 1.85 11.99; W 4.08 -0.94 12.86"}, "run_times": ["relaxations with the learned potential PET-MAD, which propose the guest's sites, 3 runs (81 to 162 atoms): 132 to 425 s each on 16 vCPUs (AMD EPYC).", "r²SCAN relaxation, 20 runs (81 to 163 atoms): 79 to 772 s each on 8 vCPUs (AMD EPYC, Intel Xeon).", "r²SCAN single point, with a search for lower electronic states, in the DFT code, 4 runs (81 to 82 atoms): 246 to 464 s each on 8 vCPUs (AMD EPYC).", "PBEsol stresses of the perfect crystal, for its lattice, in the DFT code (3 atoms): 22 s on 16 vCPUs (AMD EPYC).", "PBEsol single point, with a search for lower electronic states, in the DFT code, 4 runs (81 to 82 atoms): 121 to 263 s each on 8 vCPUs (AMD EPYC, Intel Xeon).", "RPBE stresses of the perfect crystal, for its lattice, in the DFT code (3 atoms): 25 s on 16 vCPUs (AMD EPYC).", "RPBE single point, with a search for lower electronic states, in the DFT code, 4 runs (81 to 82 atoms): 132 to 252 s each on 8 vCPUs (AMD EPYC).", "r²SCAN single point, with a search for lower electronic states, in the DFT code, 7 runs (162 to 163 atoms): 604 to 1,025 s each on 16 vCPUs (AMD EPYC, Intel Xeon).", "PBEsol single point, with a search for lower electronic states, in the DFT code, 5 runs (162 to 163 atoms): 24 to 29 s each on one H200.", "RPBE single point, with a search for lower electronic states, in the DFT code, 5 runs (162 to 163 atoms): 21 to 33 s each on one H200.", "r²SCAN single point, with a search for lower electronic states, in the DFT code, 3 runs (163 atoms): 53 to 58 s each on one H200.", "r²SCAN relaxation (433 atoms): 22 s on one H100.", "r²SCAN single point, with a search for lower electronic states, in the DFT code, 2 runs (432 to 433 atoms): 53 to 78 s each on one H100.", "PBEsol single point, with a search for lower electronic states, in the DFT code, 2 runs (432 to 433 atoms): 24 to 39 s each on one H100.", "RPBE single point, with a search for lower electronic states, in the DFT code, 2 runs (432 to 433 atoms): 36 to 43 s each on one H100."]}